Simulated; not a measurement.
{"formula": "Ca2Pd3PtSn4", "space_group": "P-4m2", "property": "plasma frequency and Fermi velocity", "method": {"name": "r²SCAN", "program": "The DFT code and BoltzTraP2 26.3.1", "known_error": "In our tests on 28 metals, its plasma frequencies missed the measured ones by 13% in the median and were mostly too high, most of all in the magnets Fe and FeSn, at 1.7 and 2.6 times the measured."}, "notes": ["BoltzTraP2 interpolated the bands from 594 irreducible k-points. The sums over the Fermi surface are at 300 K, without spin–orbit coupling. The plasma frequency is Drude's, unscreened. All electrons are taken to have one mean free path λ, which isn't calculated. Correlations that make electrons heavier are left out."], "values": {"plasma_frequency_eV": 5.11, "rms_fermi_velocity_1e5_m_per_s": 7.31, "resistivity_times_mean_free_path_1e-16_ohm_m2": 14.1, "lowest_plasma_frequency_eV": 3.32, "highest_plasma_frequency_eV": 5.8, "resistivity_times_mean_free_path_along_best_axis_1e-16_ohm_m2": 10.7, "resistivity_times_mean_free_path_along_worst_axis_1e-16_ohm_m2": 37.5}, "structure": {"cell": {"a": 4.523, "c": 10.898}, "sites": [["Ca", "2g", 0, 0.5, 0.2418], ["Pd", "1a", 0, 0, 0], ["Pd", "2g", 0, 0.5, 0.6346], ["Pt", "1b", 0.5, 0.5, 0], ["Sn", "1c", 0.5, 0.5, 0.5], ["Sn", "1d", 0, 0, 0.5], ["Sn", "2g", 0, 0.5, 0.8735]], "relaxed_in": "r²SCAN", "starting_structure": "a calculated one from the Alexandria database"}, "ground_state": {"method": "r²SCAN", "program": "dft", "energy_above_hull_meV_per_atom": 39, "magnetic_order": "none"}, "notes_on_the_results": {"notes": ["The plasma frequency is 5.80 eV in the ab plane and 3.32 along c, with a root mean square of 5.11. On their own k-mesh, these sums have 0.42 states per eV and atom at the Fermi level.", "The resistivity times λ is 10.7 × 10⁻¹⁶ Ω m² in the ab plane and 37.5 along c, with a harmonic mean of 14.1."]}, "run_times": {"this_property": ["r²SCAN single point with band energies (10 atoms, 196 k-points, bands at 42 k-points): 26 s on 4 vCPUs (AMD EPYC).", "r²SCAN single point with band energies, 6 runs (10 atoms, 196 k-points): from 19 s (bands at 105 k-points) to 47 s (bands at 320 k-points) on 16 vCPUs (AMD EPYC), summing to 3.3 min.", "BoltzTraP2, band interpolation and Boltzmann transport, 4 runs (10 atoms, 8 bands): from 4 s (42 irreducible k-points) to 10 s (594 irreducible k-points) on 4 vCPUs (AMD EPYC), summing to 26 s.", "Together these used 57 vCPU-minutes."]}}